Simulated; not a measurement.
{"formula": "ScAg6Al6", "space_group": "Immm", "property": "Bader charges", "method": {"name": "r²SCAN, with Bader's analysis of the density", "program": "our DFT code", "known_error": "In our tests on over 100 crystals, our DFT code's and VASP's mean charges of an element differed by 0.01 e in the median, and by about 0.3 e at most, in perchlorates, where our DFT code's match a calculation with all the electrons."}, "notes": ["Sites are numbered by element in the order of the structure's list, and are given only where an element's atoms differ by 0.05 e or more.", "A Bader charge is not an oxidation state: in a salt it's usually smaller, and in an alloy it also counts how the atoms share the space.", "Our own script averages the atoms' charges, and gives any maximum of the density on a bond between two like atoms of a non-metal or metalloid to those atoms.", "Electrons between the atoms, as in an electride, count as an atom's unless the density has a maximum there."], "values": {"mean_charges_e": {"Sc": 1.57, "Ag": -1.05, "Al": 0.79}, "charges_of_unlike_sites_e": {"Ag1": -0.85, "Ag2": -0.87, "Ag3": -1.43, "Al1": 0.71, "Al2": 0.82}, "mean_basin_volumes_Å3": {"Sc": 12.8, "Ag": 22.6, "Al": 12.0}}, "structure": {"cell": {"a": 5.324, "b": 8.941, "c": 9.266}, "sites": [["Sc", "2a", 0, 0, 0], ["Ag", "4g", 0, 0.3353, 0], ["Ag", "4i", 0, 0, 0.3443], ["Ag", "4j", 0.5, 0, 0.1877], ["Al", "4h", 0, 0.2693, 0.5], ["Al", "8k", 0.25, 0.25, 0.25]], "relaxed_in": "r²SCAN", "starting_structure": "a calculated one from the Alexandria database"}, "ground_state": {"method": "r²SCAN", "program": "our DFT code", "energy_above_hull_meV_per_atom": 53, "magnetic_order": "none"}, "run_times": {"this_property": ["Our DFT code, r²SCAN single point with Bader charges (13 atoms, 500 k-points): 17 s on 16 vCPUs (AMD EPYC)."]}}